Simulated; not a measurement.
{"formula": "Mg2NbPd3Sb3", "space_group": "Cc", "property": "Bader charges", "method": {"name": "r²SCAN, with Bader's analysis of the density", "program": "our DFT code", "known_error": "In our tests on over 100 crystals, our DFT code's and VASP's mean charges of an element differed by 0.01 e in the median, and by about 0.3 e at most, in perchlorates, where our DFT code's match a calculation with all the electrons."}, "notes": ["Sites are numbered by element in the order of the structure's list, and are given only where an element's atoms differ by 0.05 e or more.", "A Bader charge is not an oxidation state: in a salt it's usually smaller, and in an alloy it also counts how the atoms share the space.", "Our own script averages the atoms' charges, and gives any maximum of the density on a bond between two like atoms of a non-metal or metalloid to those atoms.", "The values leave out spin–orbit coupling."], "caution": "The crystal's structure or ground state is in some doubt; see the notes after the results.", "structure": {"cell": {"a": 7.694, "b": 13.292, "c": 7.675, "beta": 109.5}, "sites": [["Mg", "4a", 0, 0.0835, 0], ["Mg", "4a", 0.0039, 0.2502, 0.5001], ["Nb", "4a", 0.0044, 0.4162, 0.0012], ["Pd", "4a", 0.3677, 0.4163, 0.1228], ["Pd", "4a", 0.3814, 0.2444, 0.6231], ["Pd", "4a", 0.3853, 0.0772, 0.1325], ["Sb", "4a", 0.2467, 0.0834, 0.7534], ["Sb", "4a", 0.2541, 0.2472, 0.2493], ["Sb", "4a", 0.2554, 0.4137, 0.7478]], "relaxed_in": "r²SCAN", "starting_structure": "a calculated one from the Open Quantum Materials Database"}, "values": {"mean_charges_e": {"Mg": 1.63, "Nb": 1.34, "Pd": -1.18, "Sb": -0.35}, "charges_of_unlike_sites_e": {"Pd1": -1.21, "Pd2": -1.21, "Pd3": -1.12}, "mean_basin_volumes_Å3": {"Mg": 6.2, "Nb": 16.1, "Pd": 23.4, "Sb": 28.7}}, "ground_state": {"method": "r²SCAN", "program": "our DFT code", "energy_above_hull_meV_per_atom": 0, "magnetic_order": "none"}, "notes_on_the_results": {"notes": ["The remaining notes are on the crystal's structure and ground state.", "Without spin–orbit coupling, a narrow gap in r²SCAN of a compound of Sb, Te, Hg or Tl can be too wide as well as too narrow."]}, "run_times": {"this_property": ["Our DFT code, r²SCAN single point with Bader charges (18 atoms, 5×5×5 k-mesh): 57 s on 16 vCPUs (Intel Xeon)."]}}